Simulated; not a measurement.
{"formula": "Ba3IrO7", "space_group": "P4/mbm", "property": "Mössbauer parameters", "of": {"nucleus": "193Ir"}, "method": {"name": "r²SCAN", "program": "dft", "known_error": "These runs use the DFT code's usual PAW data, as the ground state did."}, "notes": ["The hyperfine field rests on the calculated magnetic order, leaves out its orbital and dipolar parts, which can be as large, and isn't given as a value. It has hardly been tested at this nucleus, and may be several times off.", "Spin–orbit coupling is left out, which can move the gradients at and beside Ir. In our tests it moved some heavy elements' by next to nothing, and Bi's in Bi₂Se₃ by over half.", "The gradients are those of the magnetic state, whose order, uneven filling of the orbitals or slight distortion can give a site a gradient or an asymmetry that the structure's symmetry forbids.", "The gradient at Ir depends on how its open d shell is filled, which spin–orbit coupling, left out here, can change. In our tests on four salts of Fe with nearly degenerate d orbitals, the splittings were mostly 1.6 to 3 times too large.", "The remaining notes are on the crystal's structure and ground state.", "Without a U, r²SCAN can turn an insulating oxide or halide with moments into a metal.", "The magnetic orders were compared without spin–orbit coupling, which is strong on Ir, and can change which is lowest.", "r²SCAN can give a metal moments that are too large, or that the real one lacks, and can choose the wrong order."], "caution": "The crystal's structure or ground state is in some doubt; see the notes after the results.", "values": {"sites": {"Ir": {"isomer_shift_mm_per_s": 2.31, "quadrupole_splitting_mm_per_s": 3.15, "Vzz_1e21_V_per_m2": 20.3, "asymmetry": 0.18, "Vzz_axis": "along c", "contact_hyperfine_field_T": null}}}, "structure": {"cell": {"a": 7.833, "c": 5.663}, "sites": [["Ba", "2a", 0, 0, 0], ["Ba", "4h", 0.1833, 0.6833, 0.5], ["Ir", "2d", 0, 0.5, 0], ["O", "2b", 0, 0, 0.5], ["O", "4g", 0.1701, 0.6701, 0], ["O", "8k", 0.3829, 0.8829, 0.2364]], "relaxed_in": "r²SCAN", "starting_structure": "a calculated one from the Alexandria database"}, "ground_state": {"method": "r²SCAN", "program": "dft", "energy_above_hull_meV_per_atom": 112, "magnetic_order": "ferromagnetic", "kind_of_order_is_decided_in_this_method": false}, "notes_on_the_results": {"notes": ["The parameters are for atoms at rest. Velocities are for the γ ray of 73 keV. The splitting has the sign of eQVzz, for the ground level's tabulated quadrupole moment Q of +751 mb (Stone, IAEA, INDC(NDS)-0833, 2021).", "At Ir the calculation gives a contact hyperfine field of −35.7 T, counted as positive along the crystal's net spin moment.", "By Löwdin's projections in the DFT code, Ir's d orbitals hold 6.39 electrons, and dxy + dx²−y² − (dxz + dyz)/2 − dz² is +0.22, with z along the axis of Vzz. These counts move charge from anions to cations, so they compare only between sites with like neighbours, and to about 0.03 electron. A positive imbalance makes Vzz more positive, but uneven p orbitals, which aren't counted, often outweigh it.", "The isomer shift is against Ir metal, from the density at the nucleus by a straight line that is fitted to the measured shifts of 7 sites. So few sites make the known error itself unsure, and five of them are complex ions, which we calculated in salts of our own choice.", "The remaining notes are on the crystal's structure and ground state.", "The magnetic order is undecided, since the lowest states are too close to rank with confidence."]}, "run_times": {"this_property": ["r²SCAN single point with electric field gradients (22 atoms, 512 k-points, spin-polarised): 5.7 min on 4 vCPUs (Intel Xeon).", "r²SCAN single point with electric field gradients on a coarser k-mesh as a check (22 atoms, 250 k-points, spin-polarised): 3.6 min on 4 vCPUs (Intel Xeon).", "r²SCAN single point (22 atoms, 384 k-points, spin-polarised): 63 s on 16 vCPUs (AMD EPYC).", "Together these used 54 vCPU-minutes."]}}